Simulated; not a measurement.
{"fragment": "star-C4", "formula": "C4", "abbreviations": {"star-C4": "three bare carbon atoms around a fourth, C4"}, "face": "RuAl(100)", "about": "Part of a survey of atoms and small clusters of C, B, Si and P, some with N or O, which a precursor or co-reactant might leave in the thermal atomic layer deposition of RuAl on itself. The slab was cut from the crystal at rev-vdW-DF2's lattice (a = 2.993 Å), and is 8.8 Å thick, with its lowest 57% of atoms held and Al outermost. In rev-vdW-DF2 it had the lowest surface energy of 8 endings of 5 low-index faces that aren't polar, each in its smallest cell, at chemical potentials midway between those of the film's equilibria with its two neighbouring solids. In rev-vdW-DF2's tests of this slab with Cl, CO and an adatom, a finer k-mesh than the energies' moved an energy of adsorption by up to 0.02 eV (0.9%), a wider cell (where the site was the same) by 0.02 eV (0.9%), and more held layers by 0.02 eV (1.2%), where the percentages are of those energies' mean size.", "method": "Plane-wave PAW DFT. rev-vdW-DF2 made the structures and vibrations, from starts that learned potentials proposed, and r²SCAN+rVV10, optB88-vdW and RPBE are single points on those structures. optB88-vdW is close kin to rev-vdW-DF2, so their agreement shows little, and RPBE has no dispersion, so it binds large fragments too weakly. A star marks what is adsorbed. Each fragment is alone in its cell on a clean face, where a film that grows is crowded and rough. Energies are electronic, with no zero-point energy unless they say so. The slab is Al48Ru36, with its lowest 48 atoms held, in a cell of 1.07 nm² by 22.5 Å, with a dipole correction. Its k-mesh is 2×2 shifted for structures and 3×3 for energies, which are extrapolated from a Gaussian smearing of 0.2 eV. Each energy had a search for lower electronic states. rev-vdW-DF2's also tested for a magnet, and the other methods have spin only where it found one. Free molecules and solids were relaxed in rev-vdW-DF2 too, in cells and meshes of their own, and each method has one cutoff for them and the slab. Atoms count as bonded within 1.22 times the sum of their covalent radii plus 0.1 Å, and hollows of different stacking aren't told apart. Wavenumbers are with the slab held still, so by the reduced mass the stretch of a bond to one of its atoms is too low, by up to about half where that atom is much the lighter.", "search": "The learned potential PET-MAD relaxed 112 starts, which were made by docking it at random sites. It then tried 64 changes to the lowest. Another learned potential relaxed 144 more starts. DFT relaxed 2 of the proposed structures.", "known_errors": ["Against 9 binding energies of H, O and small molecules on Ru, Rh and Ir, derived from measurements, the mean absolute error was 0.33 eV (29% of the mean size) in rev-vdW-DF2, 0.49 (43%) in r²SCAN+rVV10, 0.33 (29%) in optB88-vdW and 0.29 (25%) in RPBE. In rev-vdW-DF2, all of them were too strong. RPBE's error is mostly that of NH₃ and two alkanes, which it binds too weakly or not at all. In rev-vdW-DF2, 7 differences between them of over 0.2 eV (0.61 on average) were 25% off, and 100% had the right sign. So rev-vdW-DF2 missed our pass mark (0.2 eV and 25%, with differences under 50% off and 85% right in sign). Trends between faces are barely tested. No measured case had a halogen, a precursor or a large ligand, or was on Mo or a compound.", "No measured case had B, Si, P, a bare cluster or a C–C scission, and the error in an energy of formation grows with each atom.", "A random 75 early fragments were searched again, about three times as hard and from another seed. In rev-vdW-DF2 that found a state over 0.1 eV lower (3% of a mean formation energy) in 6 of them, by at most 0.8 eV. The larger ones among them had had about 50 to 65 starts on PET-MAD, where later ones have 112."], "first_starts_that_became_something_else_on_PET-MAD": {"CCCC*": 81, "cyclo[C(C)CC]*": 20, "[C]1[C]2[C][C]12*": 8}, "formation_energy_eV": {"reaction": "4 CH4(g) → star-C4* + 8 H2(g)", "rev-vdW-DF2": 10.1, "r²SCAN+rVV10": 11.06, "optB88-vdW": 10.07, "RPBE": 11.47, "range": "1.40 eV, 13% of their mean size (0.99 eV without RPBE)", "signs": "agree"}, "formation_energy_per_atom_eV": {"rev-vdW-DF2": 2.52, "r²SCAN+rVV10": 2.76, "optB88-vdW": 2.52, "RPBE": 2.87}, "in_rev-vdW-DF2": {"bonded": "C to 2 Al and 2 Ru (×2); C to 2 Al and 1 Ru (×2)", "bonds_to_the_slab_Å": {"C1–Al(s)": [1.87, 2.07], "C1–Ru(s)": [2.18, 2.24], "C2–Ru(s)": [2.23], "C2–Al(s)": [2.24, 2.24], "C3–Al(s)": [1.87, 2.07], "C3–Ru(s)": [2.18, 2.24], "C4–Al(s)": [1.95, 1.95], "C4–Ru(s)": [2.42]}, "own_bonds_Å": {"C1–C2": 1.46, "C2–C3": 1.46, "C2–C4": 1.5}, "bader_charge_e": -4.33, "bader_charges_e": {"C1": -1.36, "C2": -0.15, "C3": -1.36, "C4": -1.45}, "work_function_eV": {"clean": 3.36, "with_it": 3.85}, "d_band_centre_of_the_bonded_atoms_when_clean_eV": -1.24, "largest_move_of_a_slab_atom_Å": 0.72, "wavenumbers_cm-1": "281 331 359 382 392 542 646 662 803 872 1086 1115", "structure_Å": "C1 0.00 0.00 0.49; C2 0.61 -1.29 0.79; C3 2.04 -1.36 0.49; C4 -0.20 -2.51 1.09; Ru(s) -1.41 0.80 -1.06; Ru(s) 1.03 -0.67 -1.31; Al(s) -1.60 -1.31 0.46; Al(s) 0.81 1.66 0.20; Al(s) 1.45 -3.34 0.46; Ru(s) 3.32 -2.35 -1.06; Al(s) 3.26 0.03 0.20; Ru(s) -0.62 -3.14 -1.20"}, "doubts": ["Some of these results are doubtful; see the notes after them."], "notes_on_the_results": {"doubts": ["In DFT 1 of its 2 starts didn't stay whole, and the lowest of those became CCCC*, so this minimum may be a high and short-lived one, whose energy is no guide to how strongly the face binds it."]}, "run_times": ["a search for a fragment's poses with the learned potential PET-MAD (88 atoms): 329 s on 16 vCPUs (Intel Xeon).", "relaxations with a learned potential, and not DFT (88 atoms): 26 s on one shared H100.", "rev-vdW-DF2 relaxation of a slab, 3 runs (84 to 88 atoms): 28 to 539 s each on 16 vCPUs (AMD EPYC, Intel Xeon).", "rev-vdW-DF2 single point on a slab, with a search for lower electronic states, 3 runs (84 to 88 atoms): 15 to 297 s each on 16 vCPUs (AMD EPYC, Intel Xeon).", "r²SCAN+rVV10 single point on a slab, with a search for lower electronic states, 2 runs (84 to 88 atoms): 107 to 132 s each on 16 vCPUs (AMD EPYC).", "optB88-vdW single point on a slab, with a search for lower electronic states, 2 runs (84 to 88 atoms): 25 to 143 s each on 16 vCPUs (AMD EPYC, Intel Xeon).", "RPBE single point on a slab, with a search for lower electronic states, 2 runs (84 to 88 atoms): 26 to 81 s each on 16 vCPUs (AMD EPYC, Intel Xeon).", "rev-vdW-DF2 force constants of an adsorbate by finite differences in the DFT code (88 atoms): 648 s on 16 vCPUs (Intel Xeon)."]}